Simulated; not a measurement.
{"formula": "CuScSe2", "space_group": "P2/m", "property": "electric field gradients and quadrupole couplings", "method": {"name": "r²SCAN", "program": "dft", "known_error": "In our tests on 74 crystals, 83 quadrupole couplings of various elements lay typically 10% from the measured ones, and within 25% four times in five, though small ones can be far off."}, "notes": ["The gradients are for atoms at rest. Vzz is the tensor's principal value of largest size. A coupling is the size of eQVzz/h, for the isotope's tabulated quadrupole moment Q (Stone, IAEA, INDC(NDS)-0833, 2021). A site's number counts its element's sites in the structure's order.", "The remaining notes are on the crystal's structure and ground state.", "r²SCAN puts Cu's and Ag's filled d levels too high, so such a compound's gap is typically 0.6 to 1.1 eV too narrow, and can close."], "caution": "Some of these results are doubtful; see the notes after them.", "structure": {"cell": {"a": 6.34, "b": 3.901, "c": 6.736, "beta": 90.83}, "sites": [["Cu", "2m", 0.3775, 0, 0.3372], ["Sc", "1a", 0, 0, 0], ["Sc", "1f", 0, 0.5, 0.5], ["Se", "2m", 0.2399, 0, 0.6738], ["Se", "2n", 0.2449, 0.5, 0.1649]], "relaxed_in": "r²SCAN", "starting_structure": "a calculated one from the Alexandria database"}, "values": {"sites": {"Cu": {"Vzz_1e21_V_per_m2": 0.55, "asymmetry": 0.32, "Vzz_axis": "along c", "isotope": "63Cu", "quadrupole_coupling_size_MHz": 2.91, "highest_NQR_line_MHz": 1.48}, "Sc1": {"Vzz_1e21_V_per_m2": 0.45, "asymmetry": 0.25, "isotope": "45Sc", "quadrupole_coupling_size_MHz": 2.41, "highest_NQR_line_MHz": 0.512}, "Sc2": {"Vzz_1e21_V_per_m2": -0.49, "asymmetry": 0.29, "isotope": "45Sc", "quadrupole_coupling_size_MHz": 2.61, "highest_NQR_line_MHz": 0.555}, "Se1": {"Vzz_1e21_V_per_m2": 9.54, "asymmetry": 0.8}, "Se2": {"Vzz_1e21_V_per_m2": -8.41, "asymmetry": 0.91}}}, "ground_state": {"method": "r²SCAN", "program": "dft", "energy_above_hull_meV_per_atom": 8, "magnetic_order": "none"}, "notes_on_the_results": {"notes": ["By Löwdin's projections, Cu's d orbitals hold 9.80 electrons, and dxy + dx²−y² − (dxz + dyz)/2 − dz² is 0.00, with z along the axis of Vzz. These counts move charge from anions to cations, so they compare only between sites with like neighbours, and to about 0.03 electron. A positive imbalance makes Vzz more positive, but uneven p orbitals, which aren't counted, often outweigh it.", "Where the asymmetry is near 1, Vzz's sign and axis say little.", "The remaining notes are on the crystal's structure and ground state.", "The crystal lies 8 meV per atom above another structure of this formula, one from the Materials Project in space group C2/m."]}, "run_times": {"this_property": ["r²SCAN single point with electric field gradients (8 atoms, 216 k-points): 16 s on 4 vCPUs (AMD EPYC).", "r²SCAN single point (8 atoms, 216 k-points): 24 s on 4 vCPUs (AMD EPYC).", "Together these used 2.7 vCPU-minutes."]}}